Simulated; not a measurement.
{"formula": "SrCa3Ti4O12", "space_group": "Pm", "property": "refractive index and optical absorption", "method": {"name": "r²SCAN by independent particles, moved to HSE06's gap, without excitons, local fields, phonons or spin–orbit coupling", "program": "dft", "known_error": "In our tests on 54 crystals with direct gaps over 1.2 eV, it missed the refractive index measured below the gap by 3% on average, while Abbe numbers were about a quarter too high, and absorption near the edge was often only half the measured."}, "notes": ["The onsets share the error of HSE06's gap. In our tests on 25 oxides of early transition metals to which it gave 2 to 4 eV, HSE06 missed the measured gap, mostly an edge of absorption, by 0.4 eV on average, and was usually too wide.", "The remaining notes are on the crystal's structure and ground state.", "The gap in r²SCAN is typically 20 to 30% too narrow, by our tests."], "structure": {"cell": {"a": 5.421, "b": 7.679, "c": 5.462, "beta": 89.87}, "sites": [["Sr", "1a", -0.0031, 0, -0.0026], ["Ca", "1a", 0.4854, 0, 0.5129], ["Ca", "1b", 0.497, 0.5, 0.4457], ["Ca", "1b", 0.9851, 0.5, 0.9358], ["Ti", "2c", 0.4865, 0.252, 0.9775], ["Ti", "2c", 0.9892, 0.2535, 0.4719], ["O", "1a", 0.5466, 0, 0.9554], ["O", "1a", 0.926, 0, 0.4778], ["O", "1b", 0.0665, 0.5, 0.4864], ["O", "1b", 0.4225, 0.5, 0.0045], ["O", "2c", 0.2179, 0.2267, 0.7586], ["O", "2c", 0.2865, 0.2126, 0.267], ["O", "2c", 0.7154, 0.291, 0.6954], ["O", "2c", 0.7848, 0.2871, 0.1919]], "relaxed_in": "r²SCAN", "starting_structure": "a calculated one from the Materials Project"}, "values": {"refractive_index_at_long_wavelengths": 2.22, "electronic_permittivity": 4.93, "refractive_index_at_589_nm": 2.3, "refractive_index_at_589_nm_by_polarisation": {"at 16° from a": 2.3, "along b": 2.31, "at 15° from c": 2.31}, "birefringence_at_long_wavelengths": 0.009, "birefringence_at_589_nm": 0.011, "abbe_number": 20, "onset_of_direct_absorption_at_1_per_μm_eV": 3.99, "onset_above_band_gap_eV": 0.13, "onset_of_direct_absorption_at_10_per_μm_eV": 4.26, "direct_absorption_at_589_nm_per_μm": 0, "efficiency_of_an_ideal_solar_cell_0.5_μm_thick_by_direct_absorption_percent": 0.0}, "ground_state": {"method": "r²SCAN", "program": "dft", "energy_above_hull_meV_per_atom": 11, "magnetic_order": "none"}, "notes_on_the_results": {"notes": ["Every transition is moved up by 1.13 eV, which makes the least direct gap 3.91 eV, as in HSE06. The band gap in HSE06 is 3.86 eV, and without phonons nothing is absorbed between the two.", "The transition across r²SCAN's least direct gap, at Γ, is weak: its Kane energy 2|p|²/m is 0.07 eV, as a mean over polarisations. That is summed over the 2 transitions within about 0.03 eV of the lowest. The first transition at that point whose mean Kane energy is 1 eV or more lies 0.82 eV higher.", "The polarisations' onsets lie close together: their spread, from where one reaches 1 per μm to where all do, is 0.05 eV.", "Up to 11 eV, the mean ε₂, smoothed, has peaks of 9.2 at 5.9 eV and 5.3 at 9.5 eV."]}, "run_times": {"this_property": ["HSE06 single point with band energies (20 atoms, 45 k-points, bands at 11 k-points): 36 s on 16 vCPUs (AMD EPYC).", "r²SCAN single point with independent-particle optics, 2 runs (20 atoms, 72 k-points): 42 s (1 k-point for the optics, 70 empty bands) and 20 min (93 empty bands) on 4 vCPUs (AMD EPYC).", "Together these used 91 vCPU-minutes."]}}